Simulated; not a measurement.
{"material": "amorphous SiO₂/largely crystalline HfO₂ with an oxide layer of 50% Sn and 50% Te", "family": "dipole layers between amorphous silica and largely crystalline hafnia", "design": {"dopant": "Sn", "codopant": "Te", "share": 50}, "added_cations_1e14_per_cm2": {"Sn": 3.63, "Te": 3.63}, "method": "Learned potentials made this structure. NEP89 quenched the two films, and PET-MAD relaxed them, and then, with every mass set to 25 u, melted the middle of the stack at 5000 K, held it at 3200 K for 4.5 ps, cooled it to 1400 K in 9 ps and then to 100 K, and relaxed it. r²SCAN at 500 eV (PAW, Γ point, dipole correction) then relaxed it for up to 12 steps, towards 0.12 eV/Å. Atoms tagged 0 stayed where the potentials put them, and those tagged 2 moved as one body. The undoped stacks' and crystalline oxides' values were calculated beforehand in the DFT code, with the same PAW files. A threshold shift is the vacuum step of a blank, which is the same stack with a layer of HfO₂, less this stack's.", "check_against_measurements": "This method missed its check: for six elements, differences between mean shifts were 0.32 V off, where 0.25 was allowed and predicting no change gives 0.44. That supports a large change's direction, and not its size. The other quantities are unchecked. No measured shift was compared for Sn. No measured shift was compared for Te.", "limits": "There is no silicon channel, gate metal or fixed charge, and the layer was put at the interface by hand. The potentials have no explicit long-range electrostatics. PET-MAD's energies favour large dipoles more than r²SCAN's do, so it probably exaggerates differences between layers. The slab's free faces can set its gap. The melt's height is fixed by an assumed volume for each oxide, which the added thickness mostly repeats.", "note": "This is one small glass. Its step scatters from glass to glass by 0.6 to 1.2 V, depending on the layer, so only the mean of many is a prediction. A state's shares are as the DFT code divides it among the atoms, and another division would give other shares.", "zero_of_the_shifts": "The blank only adds HfO₂ to HfO₂, which should shift nothing, yet its vacuum step lies 0.26 ± 0.05 V from that of the stack with no layer, for an unknown cause. So the zero of these shifts is unsure by about that much, and those from the blank were mostly more negative than the measured ones.", "threshold_shift_of_all_cells_V": {"mean": -0.39, "standard_error": 0.078, "cells": 126, "mean_from_the_stack_with_no_layer": -0.134}, "r2SCAN": {"vacuum_step_hafnia_less_silica_eV": -0.922, "slab_gap_eV": 2.878, "highest_filled_state_shares": {"Si": 0.0, "O": 0.95, "Hf": 0.04, "Sn": 0.0, "Te": 0.0}, "lowest_empty_state_shares": {"Si": 0.05, "O": 0.54, "Hf": 0.0, "Sn": 0.31, "Te": 0.11}, "threshold_shift_V": -0.705, "largest_force_left_eV_per_angstrom": 0.067, "dopants": {"Sn": {"effective_coordination_number": 4.34, "oxygen_bond_angstrom": 1.977, "share_of_its_oxygens_on_Si": 0.65, "share_of_its_oxygens_on_Hf": 0.18}, "Te": {"effective_coordination_number": 3.1, "oxygen_bond_angstrom": 1.916, "share_of_its_oxygens_on_Si": 0.33, "share_of_its_oxygens_on_Hf": 0.42}}, "Si_O_Si_bridges": 38, "oxygens_on_one_Si": 20, "O_O_bonds": 0}, "structure_from_the_learned_potentials": {"cell_angstrom": [10.5, 10.5, 30.0], "elements": "Si Si O O Si O O Si O Si Si Si O O O O Si Si O O O O Si O O O O O Si O Si O O O O O Si O Si O Si O O O O O O O O O Si O Si Si Si Si O Si O O O O O Si Si O O O O O O Si O O O O O O Hf O O O O O Hf O O Hf O Hf O O Hf O O O Hf Hf O Hf Hf O O Hf O O O O Hf Hf O Hf Hf Hf O O O O Hf O O O O O O O Hf O Hf Hf O O Hf O O O O Hf Hf Hf O Hf O O O Sn O Sn Sn O Sn O O Te O Te O O O O O O O O Te Te O O", "tags": "100111101110010111010010101001011010100111000111111010001110000100111010112212212112222221111121121222211212222121211112221111112122212121211122111111111111111111111111", "positions_angstrom": [[3.666, 5.715, 13.437], [10.06, 7.42, 6.46], [2.42, 7.739, 7.598], [3.521, 8.105, 10.028], [10.411, 2.102, 16.794], [8.633, 6.408, 9.695], [5.015, 5.548, 12.523], [6.4, 3.985, 7.006], [5.629, 10.258, 10.658], [8.275, 6.748, 14.01], [7.784, 1.326, 12.563], [7.18, 6.887, 6.154], [9.618, 8.591, 7.512], [6.52, 0.38, 13.052], [2.889, 2.609, 8.522], [0.551, 9.244, 9.827], [2.393, 0.371, 12.116], [7.794, 4.967, 9.652], [6.654, 5.325, 6.064], [6.426, 5.203, 10.443], [2.307, 5.9, 5.802], [6.117, 7.909, 5.423], [5.251, 4.515, 11.289], [0.992, 3.598, 6.996], [4.071, 4.336, 10.183], [8.722, 7.001, 5.594], [2.865, 6.782, 12.447], [6.251, 1.048, 8.57], [8.091, 9.01, 7.876], [3.089, 4.173, 13.506], [3.432, 8.661, 8.448], [2.02, 0.829, 10.636], [10.273, 9.194, 15.924], [0.709, 1.144, 8.444], [4.001, 0.732, 12.524], [4.889, 4.062, 7.576], [7.379, 3.946, 14.542], [2.571, 5.163, 8.277], [4.986, 8.916, 6.048], [4.755, 8.672, 12.352], [1.436, 10.488, 9.338], [10.278, 7.679, 20.655], [0.806, 8.001, 5.556], [0.138, 6.085, 7.221], [6.625, 2.439, 6.425], [9.006, 7.335, 12.663], [7.64, 1.357, 10.92], [5.831, 3.559, 14.789], [2.267, 9.254, 12.163], [8.691, 3.981, 10.543], [6.222, 8.616, 15.569], [2.778, 10.134, 8.441], [3.354, 8.122, 11.664], [1.266, 2.675, 8.331], [3.678, 4.028, 8.642], [6.469, 0.862, 6.945], [7.001, 7.672, 14.484], [5.282, 10.197, 12.226], [5.47, 3.039, 11.967], [7.447, 4.266, 8.205], [7.717, 10.283, 6.889], [4.834, 8.659, 7.654], [3.55, 8.438, 5.361], [6.89, 0.366, 9.875], [1.484, 5.181, 7.051], [7.299, 7.582, 7.639], [0.741, 3.484, 9.607], [7.851, 9.61, 9.379], [7.964, 2.677, 13.543], [5.354, 0.035, 6.02], [5.447, 7.828, 16.76], [2.321, 7.546, 5.983], [4.923, 6.297, 18.592], [1.647, 1.232, 13.21], [3.696, 4.325, 24.588], [6.141, 7.819, 24.635], [5.119, 7.699, 20.72], [6.46, 6.067, 22.823], [7.577, 0.82, 23.103], [3.836, 1.627, 15.213], [3.74, 6.064, 22.627], [2.421, 6.255, 19.022], [2.07, 2.607, 19.25], [8.994, 9.567, 22.626], [7.578, 4.318, 23.109], [8.948, 7.82, 24.584], [3.694, 0.82, 24.578], [2.329, 7.816, 23.105], [6.136, 0.815, 24.628], [3.6, 6.309, 17.0], [9.126, 1.186, 17.119], [7.189, 9.812, 16.024], [8.98, 9.589, 20.467], [2.528, 7.804, 20.949], [8.942, 0.822, 24.58], [10.306, 1.035, 20.333], [9.02, 5.92, 20.414], [10.242, 6.067, 24.212], [7.712, 9.672, 18.951], [2.329, 4.319, 23.109], [4.994, 9.565, 24.207], [6.459, 2.57, 22.821], [1.214, 9.568, 22.825], [3.656, 2.692, 20.486], [2.876, 0.764, 20.867], [6.14, 4.314, 24.639], [10.361, 6.18, 18.395], [8.988, 2.573, 22.627], [4.991, 6.066, 24.215], [2.326, 0.819, 23.108], [3.739, 2.575, 22.628], [3.943, 6.084, 20.447], [7.581, 7.817, 23.109], [6.352, 7.961, 18.91], [1.21, 6.067, 22.818], [5.119, 9.502, 18.98], [3.748, 6.315, 14.937], [7.767, 7.785, 20.753], [8.919, 2.597, 20.544], [8.946, 4.325, 24.585], [3.742, 9.565, 22.622], [1.209, 2.568, 22.818], [8.054, 7.687, 17.492], [10.35, 9.488, 18.784], [2.637, 4.426, 20.939], [1.955, 7.648, 16.878], [1.342, 0.673, 19.152], [7.88, 4.34, 21.11], [10.241, 9.567, 24.214], [1.292, 4.43, 18.729], [0.891, 7.815, 24.635], [0.885, 0.819, 24.636], [4.991, 2.568, 24.214], [2.404, 9.446, 19.034], [0.889, 4.315, 24.635], [7.91, 0.804, 21.08], [3.698, 7.818, 24.577], [3.877, 9.355, 20.471], [10.24, 2.568, 24.212], [1.099, 7.822, 19.226], [4.908, 2.194, 19.012], [8.755, 9.735, 17.218], [6.465, 9.566, 22.815], [8.988, 6.07, 22.626], [0.253, 3.924, 12.733], [10.492, 4.578, 10.958], [9.262, 0.692, 12.805], [8.767, 5.852, 17.067], [4.434, 2.733, 13.658], [2.716, 4.611, 17.197], [10.441, 2.148, 13.439], [10.283, 4.257, 20.259], [7.583, 2.678, 19.061], [9.616, 7.778, 10.782], [0.009, 2.562, 15.274], [1.133, 8.194, 15.228], [7.732, 5.494, 18.816], [1.194, 1.166, 17.241], [5.157, 4.31, 20.334], [4.954, 9.517, 14.869], [7.987, 4.249, 16.03], [7.699, 5.267, 13.643], [0.507, 6.502, 10.904], [10.407, 3.506, 17.628], [3.773, 10.468, 16.038], [6.094, 3.716, 18.665], [2.31, 9.741, 15.043], [9.382, 6.599, 15.225]]}, "structure_after_r2SCAN": {"cell_angstrom": [10.5, 10.5, 30.0], "elements": "Si Si O O Si O O Si O Si Si Si O O O O Si Si O O O O Si O O O O O Si O Si O O O O O Si O Si O Si O O O O O O O O O Si O Si Si Si Si O Si O O O O O Si Si O O O O O O Si O O O O O O Hf O O O O O Hf O O Hf O Hf O O Hf O O O Hf Hf O Hf Hf O O Hf O O O O Hf Hf O Hf Hf Hf O O O O Hf O O O O O O O Hf O Hf Hf O O Hf O O O O Hf Hf Hf O Hf O O O Sn O Sn Sn O Sn O O Te O Te O O O O O O O O Te Te O O", "tags": "100111101110010111010010101001011010100111000111111010001110000100111010112212212112222221111121121222211212222121211112221111112122212121211122111111111111111111111111", "positions_angstrom": [[3.615, 5.494, 13.302], [10.06, 7.42, 6.46], [2.42, 7.739, 7.598], [3.524, 8.007, 9.961], [10.564, 1.683, 16.616], [8.601, 6.409, 9.631], [5.03, 5.371, 12.521], [6.4, 3.985, 7.006], [5.619, 10.122, 10.584], [8.329, 6.388, 13.849], [7.826, 1.085, 12.52], [7.18, 6.887, 6.154], [9.618, 8.591, 7.512], [6.607, 0.067, 12.958], [2.889, 2.609, 8.522], [0.531, 9.203, 9.777], [2.431, 0.18, 12.086], [7.806, 4.942, 9.648], [6.654, 5.325, 6.064], [6.448, 5.107, 10.462], [2.307, 5.9, 5.802], [6.117, 7.909, 5.423], [5.278, 4.369, 11.27], [0.992, 3.598, 6.996], [4.079, 4.297, 10.178], [8.722, 7.001, 5.594], [2.85, 6.559, 12.28], [6.251, 1.048, 8.57], [8.091, 9.01, 7.876], [3.056, 3.944, 13.354], [3.432, 8.661, 8.448], [1.994, 0.732, 10.657], [10.359, 8.771, 15.629], [0.709, 1.144, 8.444], [4.046, 0.505, 12.464], [4.889, 4.062, 7.576], [7.351, 3.647, 14.468], [2.571, 5.163, 8.277], [4.986, 8.916, 6.048], [4.78, 8.439, 12.238], [1.414, 10.46, 9.317], [10.472, 7.254, 20.402], [0.806, 8.001, 5.556], [0.138, 6.085, 7.221], [6.625, 2.439, 6.425], [9.119, 6.852, 12.484], [7.628, 1.268, 10.905], [5.79, 3.323, 14.734], [2.28, 9.066, 12.094], [8.73, 3.965, 10.517], [6.295, 8.281, 15.363], [2.778, 10.134, 8.441], [3.357, 7.937, 11.577], [1.266, 2.675, 8.331], [3.678, 4.028, 8.642], [6.469, 0.862, 6.945], [7.115, 7.413, 14.24], [5.318, 9.962, 12.158], [5.443, 2.872, 11.905], [7.447, 4.266, 8.205], [7.717, 10.283, 6.889], [4.834, 8.659, 7.654], [3.55, 8.438, 5.361], [6.869, 0.305, 9.852], [1.484, 5.181, 7.051], [7.299, 7.582, 7.639], [0.762, 3.468, 9.619], [7.865, 9.58, 9.375], [7.937, 2.386, 13.524], [5.354, 0.035, 6.02], [5.524, 7.416, 16.489], [2.321, 7.546, 5.983], [5.097, 5.877, 18.349], [1.724, 1.027, 13.227], [3.933, 3.88, 24.319], [6.378, 7.374, 24.366], [5.323, 7.27, 20.48], [6.698, 5.622, 22.554], [7.815, 0.374, 22.834], [3.922, 1.296, 15.098], [3.977, 5.619, 22.358], [2.597, 5.838, 18.776], [2.346, 2.138, 18.959], [9.232, 9.122, 22.358], [7.816, 3.873, 22.84], [9.186, 7.374, 24.315], [3.932, 0.375, 24.31], [2.567, 7.371, 22.836], [6.374, 0.369, 24.359], [3.693, 5.909, 16.839], [9.273, 0.755, 16.822], [7.258, 9.453, 15.879], [9.181, 9.171, 20.207], [2.736, 7.366, 20.682], [9.18, 0.376, 24.311], [10.532, 0.598, 20.07], [9.216, 5.493, 20.183], [10.48, 5.622, 23.943], [7.886, 9.256, 18.725], [2.567, 3.873, 22.84], [5.232, 9.12, 23.938], [6.697, 2.124, 22.552], [1.452, 9.122, 22.556], [3.903, 2.233, 20.224], [3.087, 0.32, 20.603], [6.377, 3.869, 24.37], [10.511, 5.723, 18.156], [9.226, 2.127, 22.358], [5.229, 5.62, 23.946], [2.564, 0.374, 22.839], [3.976, 2.13, 22.36], [4.154, 5.654, 20.194], [7.818, 7.372, 22.84], [6.54, 7.54, 18.7], [1.448, 5.621, 22.549], [5.299, 9.072, 18.726], [3.623, 6.11, 14.781], [7.966, 7.353, 20.495], [9.152, 2.17, 20.269], [9.184, 3.88, 24.316], [3.98, 9.12, 22.354], [1.447, 2.122, 22.549], [8.171, 7.281, 17.241], [10.519, 9.06, 18.511], [2.852, 3.974, 20.629], [1.982, 7.232, 16.704], [1.547, 0.242, 18.882], [8.097, 3.884, 20.841], [10.479, 9.121, 23.945], [1.514, 3.965, 18.584], [1.128, 7.37, 24.366], [1.123, 0.374, 24.368], [5.229, 2.122, 23.945], [2.589, 9.013, 18.766], [1.127, 3.87, 24.366], [8.13, 0.388, 20.804], [3.936, 7.373, 24.308], [4.063, 8.92, 20.215], [10.478, 2.123, 23.943], [1.269, 7.405, 18.964], [5.183, 1.739, 18.785], [8.883, 9.326, 16.976], [6.703, 9.121, 22.546], [9.226, 5.624, 22.358], [0.255, 3.773, 12.701], [10.514, 4.552, 10.975], [9.342, 0.511, 12.69], [8.901, 5.473, 16.875], [4.4, 2.51, 13.589], [2.881, 4.175, 16.982], [10.518, 1.963, 13.343], [10.528, 3.871, 20.101], [7.824, 2.282, 18.778], [9.636, 7.678, 10.727], [0.116, 2.386, 15.179], [1.273, 7.792, 15.029], [7.872, 5.098, 18.612], [1.355, 0.712, 16.959], [5.379, 3.881, 20.062], [5.045, 9.227, 14.695], [8.031, 3.899, 15.925], [7.652, 4.944, 13.541], [0.56, 6.448, 10.685], [10.569, 2.946, 17.637], [3.865, 10.124, 15.888], [6.316, 3.287, 18.41], [2.43, 9.343, 14.902], [9.458, 6.184, 15.024]]}, "run_times": ["melt and quench of 2 cells with the learned potential PET-MAD, 64 runs (168 atoms): 2,907 to 5,144 s each on 4 vCPUs (AMD EPYC).", "r²SCAN relaxation, 128 runs (168 atoms): 144 to 926 s each on 16 vCPUs (AMD EPYC, Intel Xeon).", "HSE06 single point, 4 runs (168 atoms): 432 to 620 s each on 16 vCPUs (AMD EPYC)."]}